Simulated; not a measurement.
{"formula": "Sc4BiSb2Se", "space_group": "P2/m", "property": "relaxed structure and formation energy", "method": {"name": "r²SCAN", "program": "dft", "known_error": "On compounds other than oxides and halides in our tests, it missed measured formation enthalpies by 0.06 eV per atom and volumes by 1.6% on average. Its competing phases and elements may have used any of our builds. Put on one zero, their energies agreed within 0.13 meV per atom in nine of ten, but about one magnetic run in fifty ended in another state."}, "notes": ["A learned potential took the relaxation's first steps, and DFT finished it. No distortion of lower symmetry was looked for, except any that an order of spins or orbitals brings, so the crystal may be unstable against one.", "The values with spin–orbit coupling rest on a further run, with no atom moved. All the others leave it out.", "The hull is built from a list of measured and predicted phases of these elements, in the same method. Most of those were relaxed by a learned potential and then loosely by DFT, which in a few left the potential's cell as it was.", "In our tests the cohesive energies of 22 transition metals missed by 0.4 eV per atom on average, and a compound carries its elements' errors in proportion.", "Without spin–orbit coupling, which lowers free atoms of Tl, Pb, Bi and Po, the cohesive energy is too high.", "The states at the Fermi level are averaged over about 0.1 eV.", "A label such as Sc1 counts that element's sites, in the structure's order.", "Our list of phases has no other structure of this formula, so none was compared."], "structure": {"cell": {"a": 7.125, "b": 4.111, "c": 7.134, "beta": 109.38}, "sites": [["Sc", "2m", 0.2473, 0, 0.7426], ["Sc", "2n", 0.2513, 0.5, 0.2582], ["Bi", "1a", 0, 0, 0], ["Sb", "1e", 0.5, 0.5, 0], ["Sb", "1g", 0.5, 0, 0.5], ["Se", "1f", 0, 0.5, 0.5]], "relaxed_in": "r²SCAN", "before_relaxation": {"source": "a calculated one from the Alexandria database", "space_group": "P2/m", "cell": {"a": 7.128, "b": 4.122, "c": 7.147, "beta": 109.35}, "sites": [["Sc", "2m", 0.2459, 0, 0.7408], ["Sc", "2n", 0.2509, 0.5, 0.2598], ["Bi", "1a", 0, 0, 0], ["Sb", "1e", 0.5, 0.5, 0], ["Sb", "1g", 0.5, 0, 0.5], ["Se", "1f", 0, 0.5, 0.5]]}}, "values": {"formation_energy_eV_per_atom": -1.208, "energy_above_hull_meV_per_atom": 33, "cohesive_energy_eV_per_atom": 4.46, "band_gap_eV": 0.0, "states_at_fermi_level_per_eV_per_atom": 0.3, "unenhanced_sommerfeld_coefficient_mJ_per_K2_per_mol_of_atoms": 0.71, "density_g_per_cm3": 5.99, "volume_Å3_per_atom": 24.64, "magnetic_order": "none", "formation_energy_with_spin_orbit_eV_per_atom": -1.204, "band_gap_with_spin_orbit_eV": 0.0, "states_at_fermi_level_with_spin_orbit_per_eV_per_atom": 0.31, "dimensions_of_bonding": 3, "is_polar": false, "nearest_neighbours_Å": {"Sc–Se": 2.87, "Sc–Sb": 2.88, "Sc–Bi": 2.94}, "neighbours": {"Sc1": "2 Se at 2.88 Å, 3 Sb (1 at 2.88 and 2 at 2.94 Å) and 1 Bi at 2.94 Å", "Sc2": "1 Se at 2.87 Å, 3 Sb (2 at 2.88 and 1 at 2.95 Å) and 2 Bi at 2.94 Å", "Bi": "6 Sc at 2.94 Å [octahedron]", "Sb1": "6 Sc (4 at 2.94 and 2 at 2.95 Å) [octahedron]", "Sb2": "6 Sc at 2.88 Å [octahedron]", "Se": "6 Sc (2 at 2.87 and 4 at 2.88 Å) [SeSc₆ octahedron]"}, "lowest_mixture_of_other_formulas": [{"formula": "Sc2BiSb", "space_group": "P6_3/mmc", "share_of_atoms": 0.5, "formation_energy_eV_per_atom": -0.99, "structure_is_by_analogy": true}, {"formula": "Sc2SbSe", "space_group": "Pnma", "share_of_atoms": 0.5, "formation_energy_eV_per_atom": -1.494, "structure_is_by_analogy": true}], "energy_above_that_mixture_meV_per_atom": 33}, "notes_on_the_results": {"notes": ["The formation energy is relative to hcp Sc (ferromagnetic in r²SCAN, unlike the real metal; the moments lower that metal by about 40 meV per Sc atom), rhombohedral Bi, rhombohedral Sb and trigonal Se.", "No lower state came from starting with parallel spins."]}, "run_times": {"relaxation_and_ground_state": ["The learned potential PET-MAD, first guess at the structure, which DFT may not use (8 atoms): 13 s on 4 vCPUs (AMD EPYC).", "r²SCAN single point, 4 runs (8 atoms): from 9 s (168 k-points, light settings) to 15 s (168 k-points, spin-polarised, light settings) on 4 vCPUs (AMD EPYC), summing to 50 s.", "r²SCAN single point (8 atoms, 420 k-points): 10 s on 16 vCPUs (AMD EPYC).", "r²SCAN relaxation, 2 runs (8 atoms, 4 steps): 11 s (224 k-points) and 18 s (420 k-points) on 16 vCPUs.", "r²SCAN single point with band energies (8 atoms, 240 k-points, bands at 324 k-points): 14 s on 16 vCPUs (AMD EPYC).", "r²SCAN single point with density of states (8 atoms, 96 k-points, 768-point k-mesh for the density of states): 11 s on 16 vCPUs (AMD EPYC).", "r²SCAN+SOC single point with density of states (8 atoms, 96 k-points, 768-point k-mesh for the density of states): 29 s on 16 vCPUs (AMD EPYC).", "Together these used 29 vCPU-minutes."]}}